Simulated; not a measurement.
{"formula": "MoP", "space_group": "P-6m2", "property": "phonon spectrum", "method": {"name": "harmonic phonons by finite displacements in r²SCAN", "program": "The DFT code for the forces and phonopy 4.13 for the interpolation, with our own scripts for the force constants and sums", "known_error": "In our tests on crystals that r²SCAN makes metals without moments, the entropy at 298 K was typically 2% from the measured one and at worst 13% too low (13 crystals), the highest optical frequency at Γ, without any longitudinal shift, typically 4% and at worst 14% (14), and the zone's boundary wasn't tested."}, "notes": ["The force constants are from frozen waves at 12 distinct wavevectors, on a superlattice that is at least 12 Å across.", "The electrons are smeared by 0.15 eV, which weakens any anomaly that comes from the Fermi surface.", "The sums over the modes are given whether or not the crystal survives to each temperature, and leave out anharmonicity, thermal expansion and the electrons' part.", "The k-points can move a metal's low modes far: in our tests a denser mesh raised one by half in one metal, and made a large imaginary one real in another.", "An instability that the Fermi surface causes between the calculated wavevectors could be missed, as could a weak one to a uniform strain.", "The Debye temperature is that of a Debye spectrum with the same mean frequency, and can lie far from the usual one, which rests on the sound waves.", "The dispersion's lines are in the reciprocal axes of the conventional cell, and run from Γ up to the wave that doubles the primitive cell. A point with * is interpolated, which is least sure for the lowest branches, and can make a real mode imaginary."], "structure": {"cell": {"a": 3.235, "c": 3.182}, "sites": [["Mo", "1a", 0, 0, 0], ["P", "1d", "1/3", "2/3", 0.5]], "relaxed_in": "r²SCAN", "starting_structure": "a measured one from the Crystallography Open Database"}, "values": {"has_imaginary_modes": false, "highest_frequency_cm-1": 443, "optical_frequencies_at_gamma_cm-1": [397, 409, 409], "frequencies_at_zone_boundary_cm-1": {"M": [131, 202, 231, 344, 382, 443], "L": [179, 219, 252, 349, 392, 410], "A": [200, 200, 278, 299, 299, 441]}, "dispersion_cm-1": {"(ζ, 0, 0)": {"ζ = 0": [0, 0, 0, 397, 408, 408], "ζ = 1/8*": [60, 72, 105, 390, 405, 418], "ζ = 1/4": [105, 137, 182, 372, 396, 434], "ζ = 3/8*": [126, 184, 221, 353, 386, 442], "ζ = 1/2": [131, 202, 231, 344, 382, 443]}, "(ζ, ζ, 0)": {"ζ = 0": [0, 0, 0, 397, 408, 408], "ζ = 1/6*": [133, 153, 190, 365, 395, 435], "ζ = 1/4": [176, 194, 217, 343, 384, 432], "ζ = 1/3*": [195, 203, 223, 335, 379, 427], "ζ = 1/2": [131, 202, 231, 344, 382, 443]}, "(0, 0, ζ)": {"ζ = 0": [0, 0, 0, 397, 408, 408], "ζ = 1/8*": [64, 64, 108, 397, 397, 403], "ζ = 1/4": [122, 122, 199, 365, 365, 418], "ζ = 3/8*": [173, 173, 259, 324, 324, 434], "ζ = 1/2": [200, 200, 278, 299, 299, 441]}}, "density_of_states": {"bin_width_cm-1": 25, "percent_of_modes": [0, 0, 0, 1, 2, 4, 7, 12, 9, 5, 9, 0, 1, 5, 14, 16, 10, 4]}, "mean_frequency_cm-1": 289, "mean_frequency_by_element_cm-1": {"Mo": 224, "P": 354}, "debye_temperature_of_the_mean_frequency_K": 555, "widest_gap_cm-1": 21, "branch_groups": [{"branches": 3, "range_cm-1": [0, 278], "kinetic_energy_percent": {"Mo": 86, "P": 14}}, {"branches": 3, "range_cm-1": [299, 443], "kinetic_energy_percent": {"P": 86, "Mo": 14}}], "zero_point_energy_meV_per_atom": 53.8, "vibrational_free_energy_meV_per_atom": {"50 K": 54, "100 K": 53, "200 K": 44, "298 K": 27, "600 K": -65, "1000 K": -243}, "vibrational_entropy_J_per_K_mol_atoms": {"50 K": 0.6, "100 K": 3.8, "200 K": 12.8, "298 K": 20.6, "600 K": 36.4, "1000 K": 48.8}, "isochoric_heat_capacity_J_per_K_mol_atoms": {"50 K": 1.9, "100 K": 8.3, "200 K": 17.4, "298 K": 21.0, "600 K": 23.9, "1000 K": 24.5}, "isochoric_specific_heat_at_298_K_J_per_g_K": 0.331, "mean_on_site_force_constant_N_per_m": {"Mo": 317, "P": 240}, "rms_displacement_along_one_axis_at_298_K_Å": {"Mo": 0.049, "P": 0.057}, "rms_displacement_along_one_axis_at_0_K_Å": {"Mo": 0.03, "P": 0.041}, "rms_displacement_by_axis_at_298_K_Å": {"Mo": {"c": 0.044, "perpendicular to c": 0.051}, "P": {"c": 0.056, "perpendicular to c": 0.057}}}, "measured": ["Measured: Debye temperature 573 K (hexagonal WC-type, single crystal, calorimetric, specific heat).", "Measured: highest zone-centre phonon 409 cm⁻¹ (single crystal, Raman at room temperature)."], "ground_state": {"method": "r²SCAN", "program": "dft", "energy_above_hull_meV_per_atom": 0, "magnetic_order": "none"}, "notes_on_the_results": {"notes": ["The zone's boundary is listed only where a wave doubles the cell. The softest mode there has 75% of its kinetic energy on Mo and 25% on P, and moves the atoms mostly perpendicular to c."]}, "run_times": {"this_property": ["r²SCAN single point (2 atoms, 10,368 k-points): 6 s on 4 vCPUs (AMD EPYC).", "r²SCAN single point, 28 runs: from 18 s (2 atoms, 10,368 k-points) to 91 s (8 atoms, 2,592 k-points) on 16 vCPUs, summing to 27 min.", "phonopy, phonon spectrum and thermal properties from given force constants (2 atoms): 3 s on 4 vCPUs (Intel Xeon).", "phonopy, phonon density of states from given force constants (2 atoms): 2 s on 4 vCPUs (Intel Xeon).", "phonopy, phonon dispersion from given force constants (2 atoms): 2 s on 4 vCPUs (Intel Xeon).", "Together these used 7.3 vCPU-hours."]}}